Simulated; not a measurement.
{"step": "AlHCl2* → AlCl2* + H*", "face": "Mo(110)", "about": "Part of a network of reactions for the thermal atomic layer deposition of Mo on itself. The slab was cut from the crystal at rev-vdW-DF2's lattice (a = 3.149 Å), and is 6.7 Å thick, with its lowest 50% of atoms held. In rev-vdW-DF2's tests of this slab with Cl, CO and an adatom, a finer k-mesh than the energies' moved an energy of adsorption by up to 0.03 eV (1.5%), a wider cell (where the site was the same) by 0.02 eV (0.8%), and more held layers by 0.02 eV (0.9%), where the percentages are of those energies' mean size. ", "method": "Plane-wave PAW DFT in our DFT code. rev-vdW-DF2 made the structures and vibrations, from starts that learned potentials proposed, and r²SCAN+rVV10, optB88-vdW and RPBE are single points on those structures. optB88-vdW is close kin to rev-vdW-DF2, so their agreement shows little, and RPBE has no dispersion, so it binds large fragments too weakly. A star marks what is adsorbed. Each fragment is alone in its cell on a clean face, where a film that grows is crowded and rough. Energies are electronic, with no zero-point energy unless they say so. The slab is Mo64, with its lowest 32 atoms held, in a cell of 1.12 nm² by 25 Å, with a dipole correction. Its k-mesh is 2×2 shifted for structures and 3×3 for energies, which are extrapolated from a Gaussian smearing of 0.2 eV. Each energy had a search for lower electronic states. rev-vdW-DF2's also tested for a magnet, and the other methods have spin only where it found one. Wavenumbers are with the slab held still, so by the reduced mass the stretch of a bond to one of its atoms is too low, by up to about half where that atom is much the lighter. Reactants and products are each at their lowest found, and apart, from runs that aren't among those timed here. Free molecules and solids were relaxed in rev-vdW-DF2 too, in cells and meshes of their own, and each method has one cutoff for them and the slab. Atoms count as bonded within 1.22 times the sum of their covalent radii plus 0.1 Å, and hollows of different stacking aren't told apart.", "search": "The learned potential PET-MAD began 18 scans and 40 guesses with the bonds half made, and refined the lowest, which it also tried at 24 other places. Another learned potential climbed from 32 copies of the lowest tops. DFT tried 3 of the lowest paths, and a lower one may exist. Moves between sites and conformers are taken to be faster than the step. One calculator jumped between all these structures, which is the likely cause of any warning on its trajectory's energy.", "known_errors": ["Against 15 barriers of small molecules on Ru, Rh, Ir and NiAl, derived from measurements (three are those of functionals that match molecular beams, one of them RPBE), the mean absolute error was 0.41 eV (46% of the mean size) in rev-vdW-DF2, 0.50 (55%) in r²SCAN+rVV10, 0.35 (39%) in optB88-vdW and 0.16 (18%) in RPBE. On average rev-vdW-DF2 put the 7 from the gas 0.56 eV (77%) too low, the 5 splittings on the surface 0.29 eV (31%) too low and the 3 recombinations 0.28 eV (22%) too high. In rev-vdW-DF2, 29 differences between them of over 0.2 eV (0.87 on average) were 58% off, and 86% had the right sign. So rev-vdW-DF2 missed our pass mark (0.2 eV and 25%, with differences under 50% off and 85% right in sign). RPBE met it. Trends between faces are barely tested. No measured case had a halogen, a precursor or a large ligand, or was on Mo or a silicide.", "In all 26 whole reactions that were checked against tabulated enthalpies (of metal halides, carbonyls and RuO₄), all four methods put the way from the gaseous precursor to the film too far uphill, by a mean 1.6 to 1.9 eV a molecule (47% to 57% of the mean size). Their spread doesn't show this error, and how it's shared among the steps is unknown.", "A random 162 steps were searched again on PET-MAD alone, about three times as hard and from another seed. In rev-vdW-DF2 its top was over 0.1 eV lower (about 14% of a typical barrier) in 24, and that much higher in 11. Only 10 of the lower ones were converged saddles that lead to the products, and those were at most 0.5 eV lower.", "As a test of the program alone, VASP made r²SCAN+rVV10 single points on the same structures for 1099 steps of smaller fragments without spin. Its barriers differed from our DFT code's by a mean 0.004 eV (0.6% of their mean size), and by at most 0.03."], "outcome": "The top is a saddle that was converged on DFT's forces, with a negative curvature along its mode. DFT relaxations from its two sides gave the structures before and after it. Those could stop at 0.05 eV/Å, so either may be a shelf and no true minimum.", "top_above_the_reactants_eV": {"rev-vdW-DF2": 0.11, "r²SCAN+rVV10": 0.13, "optB88-vdW": 0.12, "RPBE": 0.09, "range": "0.04 eV, 36% of their mean size (0.02 eV without RPBE)"}, "top_above_the_free_molecule_eV": {"rev-vdW-DF2": -2.49, "r²SCAN+rVV10": -2.8, "optB88-vdW": -2.42, "RPBE": -1.58, "range": "1.22 eV, 53% of their mean size (0.38 eV without RPBE)", "signs": "agree"}, "reaction_energy_eV": {"rev-vdW-DF2": -0.24, "r²SCAN+rVV10": -0.19, "optB88-vdW": -0.21, "RPBE": -0.15, "range": "0.09 eV, 46% of their mean size (0.05 eV without RPBE)", "signs": "agree"}, "rates": {"about": "By transition-state theory, at kT/h over the highest in free energy of the top and the two sides, with no tunnelling, diffusion or count of equivalent paths. Where two fragments meet, a constant is per site, and is to be multiplied by both coverages. The adsorbate's atoms vibrate harmonically on a rigid slab, with imaginary modes and those under 50 cm⁻¹ raised to that, which understates the entropy of what is loosely bound.", "°C": [200, 300, 400], "forward": {"rev-vdW-DF2_zero_point_change_to_the_top_eV": -0.06, "rev-vdW-DF2_prefactor_over_the_top_at_300_°C_per_s": "1.4e+13", "log10_rate_constant_per_s": {"rev-vdW-DF2": [12.6, 12.7, 12.8], "r²SCAN+rVV10": [12.3, 12.5, 12.7], "optB88-vdW": [12.4, 12.6, 12.7], "RPBE": [12.7, 12.8, 12.9], "range": [0.4, 0.3, 0.2], "range_without_RPBE": [0.3, 0.2, 0.1]}}, "backward": {"rev-vdW-DF2_zero_point_change_to_the_top_eV": -0.05, "rev-vdW-DF2_prefactor_over_the_top_at_300_°C_per_s": "2.3e+13", "log10_rate_constant_per_s": {"rev-vdW-DF2": [10.2, 10.8, 11.2], "r²SCAN+rVV10": [10.4, 11.0, 11.4], "optB88-vdW": [10.3, 10.9, 11.3], "RPBE": [11.3, 11.7, 12.0], "range": [1.1, 0.9, 0.8], "range_without_RPBE": [0.2, 0.2, 0.2]}}, "from_the_gas": {"about": "Of an ideal gas that is trapped at every collision, and then either leaves or takes this step, on 15 sites a nm².", "collisions_per_site_and_s_at_10_Pa": [8100.0, 7400.0, 6800.0], "log10_chance_per_collision": {"rev-vdW-DF2": [0.0, 0.0, 0.0], "r²SCAN+rVV10": [0.0, 0.0, 0.0], "optB88-vdW": [0.0, 0.0, 0.0], "RPBE": [0.0, 0.0, 0.0], "range": [0.0, 0.0, 0.0], "range_without_RPBE": [0.0, 0.0, 0.0]}}}, "in_rev-vdW-DF2": {"apart": {"AlHCl2*": "Al to 3 Mo; Cl to 1 Mo (×2); H to 1 Mo", "AlCl2*": "Al to 3 Mo; Cl to 1 Mo (×2)", "H*": "H to 3 Mo"}, "along_the_path": {"before": {"eV_against_the_top_on_the_structures_mesh": -0.09, "parting_Al1–H4_Å": 1.77, "bonded": "Al to 3 Mo; Cl to 1 Mo (×2); H to 1 Mo"}, "top": {"eV_against_the_top_on_the_structures_mesh": 0.0, "parting_Al1–H4_Å": 2.11, "bonded": "Al to 3 Mo; Cl to 1 Mo (×2); H to 1 Mo"}, "after": {"eV_against_the_top_on_the_structures_mesh": -0.27, "parting_Al1–H4_Å": 3.22, "bonded": "Al to 3 Mo; Cl to 1 Mo (×2); H to 3 Mo"}}, "at_the_top": {"bonds_to_the_slab_Å": {"Al1–Mo(s)": [2.5, 2.8, 2.8], "Cl2–Mo(s)": [2.81], "Cl3–Mo(s)": [2.76], "H4–Mo(s)": [1.84]}, "own_bonds_Å": {"Al1–Cl2": 2.19, "Al1–Cl3": 2.19}, "bader_charge_e": -0.32, "bader_charges_e": {"Al1": 1.7, "Cl2": -0.78, "Cl3": -0.78, "H4": -0.46}, "work_function_eV": {"clean": 4.84, "with_it": 4.68}, "d_band_centre_of_the_bonded_atoms_when_clean_eV": -0.21, "largest_move_of_a_slab_atom_Å": 0.11, "wavenumbers_cm-1": "574i 49 57 73 105 112 140 247 333 418 451 1467", "structure_Å": "Al1 0.00 0.00 2.11; Cl2 -0.20 -2.04 2.88; Cl3 1.82 1.00 2.82; H4 -1.38 1.53 1.66; Mo(s) 1.76 0.74 0.07; Mo(s) -0.14 -1.91 0.07; Mo(s) -1.09 0.77 0.00"}}, "notes": ["No barrier was sought between the gas and its adsorbed state."], "run_times": ["a search for a fragment's poses with the learned potential PET-MAD (68 atoms): 326 s on 16 vCPUs (AMD EPYC).", "a search for a step's saddles with the learned potential PET-MAD (68 atoms): 825 s on 16 vCPUs (AMD EPYC).", "rev-vdW-DF2 search for a saddle and its ends in our DFT code, with the learned potential PET-MAD choosing the steps, 2 runs (68 atoms): 824 to 900 s each on 16 vCPUs (AMD EPYC, Intel Xeon).", "rev-vdW-DF2 relaxation of a slab in our DFT code (64 atoms): 29 s on 16 vCPUs (AMD EPYC).", "rev-vdW-DF2 single point on a slab in our DFT code, with a search for lower electronic states, 3 runs (64 to 68 atoms): 20 to 482 s each on 16 vCPUs (AMD EPYC).", "r²SCAN+rVV10 single point on a slab in our DFT code, with a search for lower electronic states, 2 runs (64 to 68 atoms): 166 to 239 s each on 16 vCPUs (AMD EPYC, Intel Xeon).", "optB88-vdW single point on a slab in our DFT code, with a search for lower electronic states, 2 runs (64 to 68 atoms): 41 to 144 s each on 16 vCPUs (AMD EPYC, Intel Xeon).", "RPBE single point on a slab in our DFT code, with a search for lower electronic states, 2 runs (64 to 68 atoms): 40 to 45 s each on 16 vCPUs (AMD EPYC).", "searches for saddles and their ends with a learned potential, and not DFT (68 atoms): 14 s on one shared H100.", "rev-vdW-DF2 force constants of an adsorbate by finite differences in our DFT code (68 atoms): 2,733 s on 16 vCPUs (Intel Xeon)."]}